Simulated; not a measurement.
{"formula": "Sr8P5", "space_group": "C2/m", "property": "relaxed structure and formation energy", "method": {"name": "r²SCAN+rVV10", "program": "dft"}, "notes": ["A learned potential took the relaxation's first steps, and DFT finished it. No distortion of lower symmetry was looked for, except any that an order of spins or orbitals brings, so the crystal may be unstable against one.", "The hull is built from a list of measured and predicted phases of these elements, in the same method. Most of those were relaxed by a learned potential and then loosely by DFT, which in a few left the potential's cell as it was.", "The states at the Fermi level are averaged over about 0.1 eV.", "A label such as Sr1 counts that element's sites, in the structure's order.", "The formation energy is relative to fcc Sr (ferromagnetic in r²SCAN+rVV10, unlike the real metal; the moments lower that metal by about 8 meV per Sr atom) and black P (measured enthalpies usually start from red P or else from white P, which lies higher).", "Our list of phases has no other structure of this formula, so none was compared."], "caution": "Some of these results are doubtful; see the notes after them.", "values": {"formation_energy_eV_per_atom": -1.12, "energy_above_hull_meV_per_atom": 117, "cohesive_energy_eV_per_atom": 3.68, "band_gap_eV": 0.0, "states_at_fermi_level_per_eV_per_atom": 0.15, "unenhanced_sommerfeld_coefficient_mJ_per_K2_per_mol_of_atoms": 0.35, "density_g_per_cm3": 2.92, "volume_Å3_per_atom": 37.47, "magnetic_order": "ferromagnetic", "kind_of_order_is_decided_in_this_method": false, "net_moment_μB_per_formula_unit": 0.85, "dimensions_of_bonding": 3, "is_polar": false, "nearest_neighbours_Å": {"Sr–P": 2.89}, "neighbours": {"Sr1": "4 P (1 at 3.05, 2 at 3.06 and 1 at 3.11 Å) [SrP₄, with angles of 84, 96, 99 and 131°]", "Sr2": "3 P (1 at 2.89 and 2 at 2.97 Å) [SrP₃, with angles of 94 and 99°]", "Sr3": "4 P (1 at 2.96, 2 at 3.09 and 1 at 3.12 Å) [SrP₄, with angles of 83 to 138°]", "P1": "6 Sr (4 at 3.09 and 2 at 3.11 Å)", "P2": "6 Sr (2 at 2.97, 2 at 3.06 and 2 at 3.09 Å)", "P3": "6 Sr at 2.89 to 3.12 Å"}, "shortest_distances_of_other_pairs_Å": {"Sr–Sr": 3.89}, "lowest_mixture_of_other_formulas": [{"formula": "Sr5P3", "space_group": "P6_3/mcm", "share_of_atoms": 0.615, "formation_energy_eV_per_atom": -1.217, "structure_is_by_analogy": true}, {"formula": "Sr3P2", "space_group": "I-42d", "share_of_atoms": 0.385, "formation_energy_eV_per_atom": -1.271, "structure_is_from": "the Materials Project"}], "energy_above_that_mixture_meV_per_atom": 117}, "structure": {"cell": {"a": 14.077, "b": 8.984, "c": 10.202, "beta": 130.96}, "sites": [["Sr", "4i", 0.0062, 0, 0.7009], ["Sr", "4i", 0.4625, 0, 0.6605], ["Sr", "8j", 0.2225, 0.2168, 0.1632], ["P", "2a", 0, 0, 0], ["P", "4h", 0, 0.2577, 0.5], ["P", "4i", 0.2905, 0, 0.9971]], "relaxed_in": "r²SCAN+rVV10", "before_relaxation": {"source": "a calculated one from the Alexandria database", "space_group": "C2/m", "cell": {"a": 14.216, "b": 9.012, "c": 10.34, "beta": 131.42}, "sites": [["Sr", "4i", 0.0061, 0, 0.7015], ["Sr", "4i", 0.4635, 0, 0.658], ["Sr", "8j", 0.2215, 0.218, 0.1611], ["P", "2a", 0, 0, 0], ["P", "4h", 0, 0.2563, 0.5], ["P", "4i", 0.2898, 0, 0.9995]]}}, "notes_on_the_results": {"notes": ["Through their 4 P, Sr1 and Sr3 each share edges with 5 Sr, and corners with 10 Sr (Sr–P–Sr 90 to 180°). Through its 3 P, Sr2 shares edges with 3 Sr, and corners with 9 Sr (Sr–P–Sr 90 to 171°).", "The magnetic order is undecided, since no order with opposed spins was tried. DFT often gives a metal weak moments that the real one lacks, so this one's may not be real.", "It has no gap, as the valence and conduction bands overlap, by at least 0.57 eV."], "on_the_method": {"known_error": "On compounds with a large volume per atom in our tests, it missed measured formation enthalpies by 0.06 eV per atom and volumes by 1.7% on average. Its competing phases and elements may have used any of our builds. Put on one zero, their energies agreed within 0.13 meV per atom in nine of ten, but about one magnetic run in fifty ended in another state."}}, "run_times": {"relaxation_and_ground_state": ["The learned potential PET-MAD, first guess at the structure, which DFT may not use (13 atoms): 11 s on 4 vCPUs (Intel Xeon).", "r²SCAN+rVV10 single point (13 atoms, 24 k-points, spin-polarised): 13 s on 4 vCPUs (AMD EPYC).", "r²SCAN+rVV10 single point, 3 runs (13 atoms, 72 k-points, light settings): from 6 s to 8 s (both of those: spin-polarised) on 16 vCPUs, summing to 22 s.", "r²SCAN+rVV10 relaxation, 4 runs (13 atoms): from 12 s (96 k-points, 5 steps) to 26 s (96 k-points, spin-polarised, 6 steps) on 16 vCPUs (AMD EPYC), summing to 72 s.", "r²SCAN+rVV10 single point with band energies, 3 runs (13 atoms, 192 k-points, spin-polarised): from 19 s (bands at 11 k-points) to 73 s (bands at 149 k-points) on 16 vCPUs, summing to 1.9 min.", "Together these used 58 vCPU-minutes."]}}